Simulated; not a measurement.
{"formula": "TiRuSi", "space_group": "Pnma", "property": "Seebeck coefficient against doping and temperature", "of": {"carriers": "holes"}, "method": {"name": "Boltzmann equation at a constant relaxation time, on HSE06's bands with spin–orbit coupling, as our own script fitted them to its levels and r²SCAN's", "program": "The DFT code and BoltzTraP2 26.3.1", "known_error": "In our tests on five undoped semimetals at 300 K, it had the wrong sign in two, and missed the measured coefficients by 8 to 79 μV/K, while it gave another, Fe₂VAl, a false gap of about 1 eV. In later tests with the DFT code on ScAs and WSi₂, whose bands overlap by over 1 eV, it had the right signs, and missed their small coefficients by up to 7 μV/K. Our only test on a doped crystal whose bands overlap by over 0.1 eV in r²SCAN was Cu₃SbSe₄, which is really a semiconductor, and there it missed measured coefficients by up to 370 μV/K."}, "notes": ["BoltzTraP2 interpolated the bands from 678 k-points that symmetry leaves distinct, and misses further points near the edges by about 4 meV.", "Each mass is that of one parabolic band with as many holes and the same conductivity or Seebeck coefficient. Those are of the holes alone, and count the undoped crystal's own among them.", "The values without an axis are for grains of all orientations side by side.", "While one sign of carrier conducts, the coefficient depends on how the relaxation time changes with energy, and not on its length. The second set of values has scattering in proportion to the density of states, which in doped crystals missed measurements by more, nearly always falling short, and sometimes had the wrong sign. Among undoped semimetals it had the measured sign in CoSi, NbP, NbAs, TaAs and ScAs, but on r²SCAN's bands not in Fe₂VAl.", "Doping only moves the Fermi level in the static crystal's bands, which is crude at 10²¹ per cm³. Phonon drag and polarons are left out, and whether the crystal can be so doped or so heated isn't calculated.", "The remaining notes are on the crystal's structure and ground state.", "The crystal lies 55 meV per atom above another structure of this formula, a measured one (COD 1523929) in space group Ima2.", "A real form can lie above another if it is made at high pressure or temperature. DFT can also misrank two forms, as r²SCAN puts rutile above anatase, and hcp Co above bcc."], "caution": "Some of these results are doubtful; see the notes after them.", "structure": {"cell": {"a": 6.122, "b": 3.973, "c": 7.114}, "sites": [["Ti", "4c", 0.0086, 0.25, 0.1922], ["Ru", "4c", 0.163, 0.25, 0.5559], ["Si", "4c", 0.2775, 0.25, 0.8796]], "relaxed_in": "r²SCAN", "starting_structure": "a calculated one from the Materials Project"}, "values": {"net_doping_per_cm3": [1e+18, 1e+19, 1e+20, 1e+21], "seebeck_coefficient_microvolt_per_K": {"300 K": [13, 15, 36, 23], "600 K": [3, 5, 22, 44], "900 K": [-8, -6, 6, 62]}, "seebeck_coefficient_with_scattering_by_density_of_states_microvolt_per_K": {"300 K": [76, 76, 66, 1], "600 K": [70, 69, 62, 1], "900 K": [59, 59, 55, 6]}, "seebeck_coefficient_by_axis_microvolt_per_K": {"a": {"300 K": [-81, -78, -33, 20], "600 K": [-102, -99, -65, 53], "900 K": [-100, -98, -78, 68]}, "b": {"300 K": [-28, -25, 9, 27], "600 K": [-12, -9, 18, 54], "900 K": [10, 11, 27, 78]}, "c": {"300 K": [60, 60, 60, 21], "600 K": [47, 48, 49, 32], "900 K": [20, 21, 26, 46]}}, "conductivity_over_relaxation_time_1e18_per_ohm_m_s": {"300 K": [12, 12, 13, 35], "600 K": [18, 18, 18, 36], "900 K": [24, 24, 24, 37]}, "conductivity_over_relaxation_time_by_axis_1e18_per_ohm_m_s": {"a": {"300 K": [5.7, 5.6, 4.8, 18], "600 K": [9.7, 9.6, 8.8, 18], "900 K": [15, 15, 14, 18]}, "b": {"300 K": [10, 10, 9.8, 48], "600 K": [15, 15, 16, 45], "900 K": [22, 22, 23, 43]}, "c": {"300 K": [20, 21, 26, 40], "600 K": [28, 28, 31, 46], "900 K": [35, 35, 36, 49]}}, "undoped_seebeck_coefficient_microvolt_per_K": {"300 K": 13, "600 K": 3, "900 K": -8}, "undoped_seebeck_coefficient_with_scattering_by_density_of_states_microvolt_per_K": {"300 K": 76, "600 K": 70, "900 K": 59}, "undoped_seebeck_coefficient_by_axis_microvolt_per_K": {"a": {"300 K": -82, "600 K": -102, "900 K": -100}, "b": {"300 K": -29, "600 K": -12, "900 K": 10}, "c": {"300 K": 60, "600 K": 47, "900 K": 20}}, "undoped_conductivity_over_relaxation_time_1e18_per_ohm_m_s": {"300 K": 12, "600 K": 18, "900 K": 24}, "undoped_conductivity_over_relaxation_time_by_axis_1e18_per_ohm_m_s": {"a": {"300 K": 5.8, "600 K": 9.7, "900 K": 15}, "b": {"300 K": 10, "600 K": 15, "900 K": 22}, "c": {"300 K": 20, "600 K": 28, "900 K": 35}}, "undoped_carriers_of_each_sign_per_cm3": {"300 K": 1.1e+20, "600 K": 1.9e+20, "900 K": 3.1e+20}, "fermi_level_below_the_valence_band_top_eV": {"300 K": [0.13, 0.13, 0.15, 0.41], "600 K": [0.15, 0.15, 0.17, 0.39], "900 K": [0.18, 0.18, 0.19, 0.37]}, "conductivity_mass_in_electron_masses": {"300 K": [0.34, 0.34, 0.36, 0.8], "600 K": [0.42, 0.42, 0.44, 0.78], "900 K": [0.53, 0.54, 0.55, 0.81]}, "seebeck_mass_in_electron_masses": {"300 K": [0.66, 0.67, 0.71, 0.78], "600 K": [0.66, 0.66, 0.66, 0.76], "900 K": [0.68, 0.68, 0.68, 0.85]}, "highest_power_factor_over_relaxation_time_1e10_W_per_m_K2_s": {"300 K": 3.8, "600 K": 7.1, "900 K": 14}, "doping_at_that_power_factor_per_cm3": {"300 K": 2e+20, "600 K": 1e+21, "900 K": 1e+21}, "seebeck_coefficient_at_that_power_factor_microvolt_per_K": {"300 K": 46, "600 K": 44, "900 K": 62}, "overlap_of_these_bands_eV": 0.16}, "ground_state": {"method": "r²SCAN", "program": "dft", "energy_above_hull_meV_per_atom": 55, "magnetic_order": "none"}, "notes_on_the_results": {"notes": ["The bands are r²SCAN's, corrected by a fit to HSE06's own levels at 66 k-points. Near the edges the fit misses a point that is left out of it by about 22 meV, on average.", "The bands have an overlap of 0.16 eV, against an overlap of 0.32 eV in r²SCAN with spin–orbit coupling. A narrow gap or an overlap can change much with the method, and these results with it.", "Within 0.3 eV of their top, the valence bands have maxima at a point near k = (0.02, 0, 0.12) (2 valleys). Here k is in the reciprocal axes of the conventional cell. Near the conduction band's bottom the fit misses one of HSE06's own levels by 39 meV. Valleys with a barrier of under 15 meV between them count as one.", "If the real crystal has a gap, even HSE06 may leave it too narrow or closed, since the structure was relaxed without one, which can move the bonds that set it.", "The undoped crystal's own electrons and holes change the coefficient by 10 μV/K or more up to 10²⁰ per cm³ at 300 K, up to 10²⁰ at 600 K and up to 10²¹ at 900 K, and the second set's often at heavier doping and lower temperature too. Those values, of which some even have their sign reversed, hang on the overlap, and on giving electrons and holes the same relaxation time.", "The undoped values hang on the overlap, and the coefficient above all on the assumption that electrons and holes have the same relaxation time. At 900 K the two sets disagree even in its sign, so the bands alone don't settle it.", "The highest power factor is sought among the dopings of 10¹⁷ to 10²¹ per cm³ that give the coefficient the carriers' own sign, and leave the Fermi level within 0.5 eV of the overlap. At 600 and 900 K it is still rising at one of those limits. At 300, 600 and 900 K its coefficient is under 100 μV/K in size, so the carriers' own conduction of heat would leave a poor thermoelectric."]}, "run_times": {"this_property": ["r²SCAN+SOC single point with band energies, 15 runs (12 atoms, 320 k-points): from 19 s (bands at 8 k-points) to 39 s (bands at 86 k-points) on 16 vCPUs, summing to 7.9 min.", "Gaussian-process model of a hybrid's correction to the bands, 5 runs: 3 to 5 s each on 4 vCPUs (Intel Xeon), summing to 18 s.", "HSE06+SOC single point with band energies, 5 runs (12 atoms, 45 k-points, light settings): from 2.1 min to 2.9 min (both of those: bands at 12 k-points) on 16 vCPUs (AMD EPYC), summing to 12 min.", "BoltzTraP2, band interpolation and Boltzmann transport (12 atoms, 12 bands, 678 irreducible k-points): 24 s on 4 vCPUs (Intel Xeon).", "BoltzTraP2, band interpolation and search for valleys (12 atoms, 12 bands, 678 irreducible k-points): 19 s on 4 vCPUs (Intel Xeon).", "Together these used 5.4 vCPU-hours."]}}